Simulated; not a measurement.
{"formula": "Cs2TeI6", "space_group": "Fm-3m", "property": "an insulator's quasiparticle gap, as photoemission measures it", "method": {"name": "G₀W₀, starting from the crystal as relaxed in r²SCAN+rVV10", "program": "dft", "settings": {"start": "r²SCAN"}, "as_run": ["G₀W₀ from r²SCAN, by the DFT code, on the structure that r²SCAN+rVV10 relaxed in the DFT code, with the screening's full dependence on frequency and without spin–orbit coupling or phonons."], "by_quantity": ["band gap, least direct gap: G₀W₀ from r²SCAN"], "in_general": "One step of many-body perturbation theory corrects a starting functional's band edges for screened exchange and correlation. Excitons, phonons and spin–orbit coupling, which usually lower absorption edges, are left out. Started from r²SCAN it averaged 0.1 eV above 24 simple solids' measured gaps, and started from HSE06 0.3, scattering by 0.2. From r²SCAN, shallow filled d levels left gaps too narrow, by 1.4 eV in CuCl and 0.5 in ZnO, probably partly because our basis is incomplete. The DFT code calculates the quasiparticle levels. Our own scripts extrapolate them in plane waves and k-points, interpolate the corrections onto the crystal's denser bands, and for heavy atoms may estimate spin–orbit coupling from its effect in r²SCAN."}, "notes": ["G₀W₀ from r²SCAN, by the DFT code, on the structure that r²SCAN+rVV10 relaxed in the DFT code, with the screening's full dependence on frequency and without spin–orbit coupling or phonons."], "caution": "Some of these results are doubtful; see the notes after them.", "values": {"band_gap_by_G₀W₀_from_r²SCAN_in_eV": 2.22, "least_direct_gap_by_G₀W₀_from_r²SCAN_in_eV": 2.74, "excess_of_the_least_direct_gap_over_the_band_gap_by_G₀W₀_from_r²SCAN_in_eV": 0.52}, "structure": {"cell": {"a": 11.683}, "sites": [["Cs", "8c", 0.25, 0.25, 0.25], ["Te", "4a", 0, 0, 0], ["I", "24e", 0.252, 0, 0]], "relaxed_in": "r²SCAN+rVV10", "starting_structure": "a calculated one from the Materials Project"}, "notes_on_the_results": {"notes": ["Band gap by G₀W₀: 2.22 eV, indirect, from W to L. The least direct gap is 2.74 eV, at L. In r²SCAN+rVV10 the valence-band top lies elsewhere, at Γ. G₀W₀ puts the band there 0.27 eV below its own top.", "In r²SCAN without rVV10, G₀W₀'s two edge states lie 1.48 eV apart. With bare exact exchange in place of r²SCAN's exchange and correlation they would lie 5.5 eV apart, so screening takes back 3.3 eV. The quasiparticles' weights Z are 0.76 at the top and 0.78 at the bottom.", "Convergence: 27 k-points, with the screening and the empty bands cut off at 100 eV, give an unconverged 2.28 eV. Extrapolating the mesh, from 16 and 27 points, changes that by −0.03 eV. Extrapolating the basis, by runs with harder PAW files and cutoffs of up to 260 eV on a coarser mesh, and by a remainder that is fitted to higher cutoffs in small cells, changes it by −0.02 eV. An edge lies between the mesh's points, where the correction is interpolated. The numerical error is about ±0.12 eV, mostly from carrying the basis's effect from the coarser mesh to the edge states.", "Spin–orbit coupling narrows r²SCAN's gap by 0.22 eV, and with its effect on each edge G₀W₀ would give about 2.00 eV."], "on_the_method": {"caveats": ["An edge lies between the mesh's points, where the correction is interpolated. The numerical error is about ±0.12 eV, mostly from carrying the basis's effect from the coarser mesh to the edge states."], "uncertainty_of_the_calculation": {"band gap": "0.12 eV"}}}, "run_times": {"this_calculation": ["G₀W₀@r²SCAN quasiparticle energies with their ground state, 4 runs (9 atoms): from 24 s (1 k-point, 973 bands, 100 eV screening cutoff) to 81 s (1 k-point, 1,987 bands, 165 eV screening cutoff) on 4 vCPUs (Intel Xeon), summing to 3.4 min.", "G₀W₀@r²SCAN quasiparticle energies with their ground state, 2 runs (9 atoms): 25 s (3×3×3 k-mesh, 973 bands, 100 eV screening cutoff) and 50 s (1 k-point, 3,863 bands, 260 eV screening cutoff) on 16 vCPUs.", "r²SCAN+rVV10 single point with band energies (9 atoms, 3×3×3 k-mesh, bands at 4 k-points): 7 s on 4 vCPUs (Intel Xeon).", "r²SCAN single point, 2 runs (9 atoms): 7 s (3×3×3 k-mesh) and 9 s (5×5×5 k-mesh) on 4 vCPUs (Intel Xeon).", "r²SCAN single point with band energies, 3 runs (9 atoms, 3×3×3 k-mesh): from 9 s (bands at 15 k-points) to 11 s (bands at 22 k-points) on 4 vCPUs (Intel Xeon), summing to 30 s.", "r²SCAN+SOC single point with band energies (9 atoms, 3×3×3 k-mesh, with a search for the band edges over many further k-points): 29 s on 16 vCPUs (Intel Xeon).", "Together these used 45 vCPU-minutes."]}}